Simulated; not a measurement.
{"film": "amorphous In–Ga–Zn oxide (In:Ga:Zn = 5:1:6)", "defect": "one H in an oxygen vacancy", "method": "Plane-wave PAW DFT in VASP 6.6.1, with the potentials In_d, Ga_d_GW, Zn, O and H, at 450 eV, in a periodic amorphous cell of about 72 metal atoms, made self-consistent at the one k-point (¼, ¼, ¼). Each run begins with a rough one in PBEsol, which in a charged cell gives a BRMIX warning, as it starts from neutral atoms. Every run is a single point at a structure that r²SCAN relaxed in our DFT code, in a cell that a learned potential had quenched. A defect's structure is a minimum from a search about one site. It needn't be the lowest there, nor its charge the stable one. The cell has one defect for about 100 O, and a uniform background cancels any charge. Its O are matched to the perfect film's by the least movement, which also names any vacant site, and a distance from the defect is from the nearest of that site and its H. r²SCAN and LAK are meta-GGAs, and HSE06 is a screened hybrid. A hyperfine coupling, as ESR or ENDOR sees it, is between the cell's one unpaired electron and a nucleus, with the atoms at rest, scalar relativity and no spin–orbit coupling. It has an isotropic (Fermi contact) part and a dipolar one, and its principal values include both. The core's polarisation is included for O, and left out for the metals. The nuclear g-factors are 5.586 for ¹H, −0.758 for ¹⁷O, 1.231 for ¹¹⁵In, 1.344 for ⁶⁹Ga and 0.350 for ⁶⁷Zn, from PySCF's table. An atom's spin is that within its own sphere, so the atoms' spins add up to less than one, and H's small sphere holds only about 37% of a neutral H atom's. The spread is the share of the atoms over which the spin lies, by the participation ratio of their spins' sizes. The pattern's standard deviation is that in field of all the ESR lines together, resolved splittings included, from the couplings of all the cell's In, Ga and H, taken as those isotopes, over all directions, at a g of 2 and in a much greater field. It isn't one line's width, and where one nucleus gives most of it, ESR may see separate lines. In, Ga and Zn count as bonded to O within 2.65, 2.35 and 2.5 Å, and to H within 2.45, 2.2 and 2.25, and H to O within 1.3.", "film's_making": "The film is modelled by 7 cubic, periodic and stoichiometric cells of 162 atoms, with no surface and no hydrogen of their own. A learned potential cooled each from a melt, at 10 K/ps from 1,900 to 700 K, at no pressure. 1 more of this film's cells was dropped for beginning to crystallise. r²SCAN relaxed the cells to zero pressure, though a cube keeps a shear stress of about 1 GPa, and aged them: it put a vacancy (neutral, and +2) or a proton at each O, or a hydride beside each metal atom, relaxed, undid that and relaxed again, and kept any form that was over 0.04 eV lower with no O–O or metal–metal bond. A wider search can still find lower ones. A sputtered or ALD film isn't made so, and its structure may differ.", "known_errors": "Such a form is almost never the stable one, and many sites have none. Of about 2,100, 99% lay over the mean of the two neighbouring charges in HSE06, and a neutral H atom by 1.7 to 3.2 eV. In eight small radicals in r²SCAN, each element's largest principal values were on average within 3% of those of PySCF with all electrons. In another, whose spin lies in a p orbital of O, r²SCAN's isotropic part there was 50% too large, and HSE06's 4%. At a Zn with spin in its d shell, the core's term that is left out can exceed the isotropic coupling. In six defects' cells in r²SCAN, four k-points moved the largest isotropic coupling by at most 3%, though in three the gap closed, so a larger cell, which wasn't tried, might not hold the electron so. LAK's and HSE06's values are at r²SCAN's structure, and would differ at their own. No second code has repeated a film.", "lab_check": "Against the largest principal values at ten nuclei, of interstitial Zn in ZnSe, H in CaF₂, muonium in MgO and the radicals ZnH, GaO and InO, HSE06's median miss was 5%, with eight within 30%, which passes our bars of 15% and three quarters. r²SCAN's was 5%, and LAK's 6%. But the only Ga and In among them, in GaO and InO, were 46 and 68% too small in HSE06, 30 and 44% in r²SCAN, and 10 and 12% in LAK. We found no measured coupling of a vacancy, or in a film.", "series": "Hyperfine couplings: single H atoms in oxygen vacancies in amorphous In–Ga–Zn oxide (In:Ga:Zn = 5:1:6)", "cell": {"name": "cell 7, site 100", "atoms_with_no_defect": "In30 Ga6 Zn36 O90", "side_Å": 12.73, "film's_density_g/cm³": 6.14}, "charge": "0", "hydrogen_is": "H on metal", "metals_about_the_vacant_site_in_the_perfect_film": "In3Zn", "atoms_within_4_Å_of_the_defect_or_described_below,_by_their_numbers_in_this_cell,_xyz_in_Å": "the vacant site: -0.38 0.90 0.42; H 161: 0.00 0.00 0.00; Zn 48: 0.43 0.82 -1.29; Zn 36: 1.18 -1.20 0.23; O 125: -1.62 1.97 1.85; O 123: -1.06 2.19 -1.55; In 0: 0.26 1.48 2.72; O 111: 1.07 -0.63 2.15; In 20: -1.28 3.37 0.11; O 96: -0.38 -0.21 -2.72; O 160: -2.67 -0.81 -0.07; In 14: -2.55 -0.09 1.94; In 28: -2.37 0.53 -1.70; O 81: 3.00 -0.34 -0.10; O 122: 0.63 -2.98 0.41; O 73: 2.10 1.90 1.94; O 116: 1.89 2.07 -1.52; O 98: 0.68 4.02 0.52; Zn 38: 2.26 2.87 0.22; Zn 46: 0.20 -2.09 -2.68; O 146: -1.56 -1.67 2.80; In 23: 3.11 -0.02 2.09; O 74: -3.95 1.55 -0.61; Zn 39: -3.90 2.21 1.24; O 88: 2.03 -2.35 -2.30; Zn 64: 3.51 0.88 -1.51; O 103: -1.36 -3.14 -2.07; In 7: -4.65 -0.71 4.90; O 108: -3.04 0.40 4.16", "about_this_form": ["This form is a minimum in r²SCAN, but not in HSE06. Relaxing it in HSE06 in our DFT code led to another structure, with a move of 0.5 Å and a formation energy about 0.1 eV lower. All values here, HSE06's included, are at r²SCAN's structure.", "A wider search in r²SCAN has since found a lower form at this site and charge.", "In r²SCAN this form's highest filled level lies over the conduction edge or within 0.3 eV of it, so in a larger cell the band may take its electrons."], "electrons": "one more than O²⁻, OH⁻, H⁻ and H₂ need", "spin's_spread": {"r²SCAN": 0.099, "LAK": 0.079, "HSE06": 0.065}, "atom_with_the_most_spin_in_its_sphere": {"r²SCAN": "In 14", "LAK": "In 14", "HSE06": "In 14"}, "nuclei,_which_are_any_H_and_the_atoms_with_the_most_spin_or_contact_density": [{"nucleus": "¹H of atom 161", "neighbours_(and_how_many_O_each_metal_has)": "Zn at 1.59 Å (3 O), Zn at 1.70 Å (3 O); nearest O at 2.48 and 2.75 Å", "spin_in_s,_p_and_d": {"r²SCAN": "0.003 0.000 0.000", "LAK": "0.003 0.000 0.000", "HSE06": "0.002 0.000 0.000"}, "isotropic_coupling_MHz": {"r²SCAN": 12.5, "LAK": 10.0, "HSE06": 8.8}, "principal_values_MHz": {"r²SCAN": [11.7, 12.0, 13.7], "LAK": [9.1, 9.5, 11.4], "HSE06": [7.8, 8.3, 10.3]}}, {"nucleus": "¹¹⁵In of atom 14", "neighbours": "O at 2.05, 2.14, 2.26 and 2.33 Å; nearest metal Zn at 2.76 Å", "from_the_defect_Å": 2.83, "in_the_perfect_film": "O at 2.06, 2.11, 2.16, 2.16 and 2.23 Å; nearest metal Zn at 3.07 Å", "moved_from_there_Å": 2.39, "spin_in_s,_p_and_d": {"r²SCAN": "0.089 0.036 0.005", "LAK": "0.104 0.047 0.002", "HSE06": "0.118 0.041 0.007"}, "isotropic_coupling_MHz": {"r²SCAN": 2827, "LAK": 3125, "HSE06": 3409}, "principal_values_MHz": {"r²SCAN": [2785, 2786, 2909], "LAK": [3069, 3073, 3231], "HSE06": [3356, 3359, 3511]}}, {"nucleus": "¹⁷O of atom 160", "neighbours_(and_how_many_O_each_metal_has)": "Zn at 1.95 Å (4 O), In at 2.14 Å (5 O), In at 2.14 Å (4 O)", "from_the_defect_Å": 2.79, "in_the_perfect_film": "Zn at 1.92 Å (4 O), In at 2.11 Å (5 O), In at 2.18 Å (5 O), Zn at 2.40 Å (5 O)", "moved_from_there_Å": 0.53, "spin_in_s,_p_and_d": {"r²SCAN": "0.005 0.063 0.000", "LAK": "0.006 0.069 0.000", "HSE06": "0.007 0.073 0.000"}, "isotropic_coupling_MHz": {"r²SCAN": -48.7, "LAK": -54.3, "HSE06": -57.1}, "principal_values_MHz": {"r²SCAN": [-36.1, -36.5, -73.4], "LAK": [-41.7, -42.2, -79.0], "HSE06": [-42.4, -42.7, -86.4]}}, {"nucleus": "⁶⁷Zn of atom 39", "neighbours": "O at 1.91, 1.94, 1.96 and 2.37 Å; nearest metal Zn at 2.72 Å", "from_the_defect_Å": 3.84, "in_the_perfect_film": "O at 1.92, 1.96, 2.02 and 2.09 Å; nearest metal Zn at 2.81 Å", "moved_from_there_Å": 0.2, "spin_in_s,_p_and_d": {"r²SCAN": "0.024 0.020 0.007", "LAK": "0.026 0.024 0.007", "HSE06": "0.027 0.023 0.008"}, "isotropic_coupling_MHz": {"r²SCAN": 109, "LAK": 116, "HSE06": 121}, "principal_values_MHz": {"r²SCAN": [104, 106, 117], "LAK": [110, 112, 126], "HSE06": [115, 117, 130]}}, {"nucleus": "¹⁷O of atom 108", "neighbours_(and_how_many_O_each_metal_has)": "Zn at 2.02 Å (4 O), In at 2.08 Å (5 O), In at 2.33 Å (4 O), In at 2.36 Å (6 O)", "from_the_defect_Å": 4.62, "in_the_perfect_film": "Zn at 1.94 Å (4 O), In at 2.03 Å (5 O), In at 2.22 Å (6 O)", "moved_from_there_Å": 0.2, "spin_in_s,_p_and_d": {"r²SCAN": "0.008 0.033 0.000", "LAK": "0.009 0.040 0.000", "HSE06": "0.010 0.034 0.000"}, "isotropic_coupling_MHz": {"r²SCAN": -78, "LAK": -83, "HSE06": -92}, "principal_values_MHz": {"r²SCAN": [-71, -71, -91], "LAK": [-76, -76, -97], "HSE06": [-85, -85, -107]}}, {"nucleus": "¹¹⁵In of atom 0", "neighbours": "O at 2.03, 2.04, 2.14, 2.26 and 2.33 Å; nearest metal Zn at 2.93 Å", "from_the_defect_Å": 2.46, "in_the_perfect_film": "O at 2.02, 2.08, 2.13, 2.21 and 2.26 Å; nearest metal In at 3.05 Å", "moved_from_there_Å": 0.42, "spin_in_s,_p_and_d": {"r²SCAN": "0.007 0.003 0.000", "LAK": "0.007 0.003 0.000", "HSE06": "0.008 0.004 0.000"}, "isotropic_coupling_MHz": {"r²SCAN": 229, "LAK": 197, "HSE06": 226}, "principal_values_MHz": {"r²SCAN": [225, 226, 236], "LAK": [193, 194, 205], "HSE06": [221, 222, 234]}}, {"nucleus": "¹¹⁵In of atom 7", "neighbours": "O at 2.05, 2.08, 2.12, 2.25 and 2.47 Å; nearest metal Zn at 2.94 Å", "from_the_defect_Å": 6.4, "in_the_perfect_film": "O at 2.03, 2.07, 2.15, 2.28 and 2.48 Å; nearest metal Zn at 2.97 Å", "moved_from_there_Å": 0.13, "spin_in_s,_p_and_d": {"r²SCAN": "0.004 0.000 0.000", "LAK": "0.004 -0.001 0.000", "HSE06": "0.005 0.000 0.000"}, "isotropic_coupling_MHz": {"r²SCAN": 141, "LAK": 107, "HSE06": 128}, "principal_values_MHz": {"r²SCAN": [140, 141, 143], "LAK": [105, 107, 109], "HSE06": [126, 127, 130]}}], "ESR_pattern's_standard_deviation_mT": {"whole": {"r²SCAN": 293.4, "LAK": 322.5, "HSE06": 351.9}, "without_the_nucleus_that_adds_most": {"r²SCAN": 44.0, "LAK": 34.1, "HSE06": 37.6}}, "run_times": ["r²SCAN single point with spin, and hyperfine couplings, in VASP (162 atoms): 2,939 s on 16 vCPUs (AMD EPYC).", "LAK single point with spin, and hyperfine couplings, in VASP (162 atoms): 2,195 s on 16 vCPUs (AMD EPYC).", "HSE06 single point with spin, and hyperfine couplings, in VASP (162 atoms): 3,732 s on 32 vCPUs (AMD EPYC)."]}